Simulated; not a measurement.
{"formula": "Ba3CrTi2O9", "space_group": "C2/m", "property": "magnetic ground state among collinear orders", "method": {"name": "r²SCAN+U (U = 1 eV on Cr and 1.4 eV on Ti)", "program": "dft", "known_error": "On oxides and halides with a U in our tests, it told rightly whether a magnet has a net moment or is an antiferromagnet in 158 of 184, missed measured ordered moments by 0.3 μB on average, and gave an order to 10 of 11 that really have none. Its competing phases and elements may have used one too. Put on one zero, their energies agreed within 0.13 meV per atom in nine of ten, but about one magnetic run in fifty ended in another state."}, "notes": ["The moments are spins alone, and a site's is that within a sphere whose radius is about 0.4 of its atom's shortest bond.", "With a U, an order of the d orbitals can distort a crystal far more than it really does."], "caution": "Some of these results are doubtful; see the notes after them.", "structure": {"cell": {"a": 9.765, "b": 5.601, "c": 6.883, "beta": 90.5}, "sites": [["Ba", "2a", 0, 0, 0], ["Ba", "4i", 0.3336, 0, 0.6647], ["Cr", "2c", 0, 0, 0.5], ["Ti", "4i", 0.3311, 0, 0.168], ["O", "2b", 0, 0.5, 0], ["O", "4e", 0.25, 0.25, 0], ["O", "4i", 0.1705, 0, 0.3314], ["O", "8j", 0.0802, 0.2438, 0.6626]], "relaxed_in": "r²SCAN+U (U = 1 eV on Cr and 1.4 eV on Ti)", "starting_structure": "a calculated one from the Alexandria database"}, "values": {"magnetic_order": "antiferromagnetic", "kind_of_order_is_decided_in_this_method": true, "net_moment_μB_per_formula_unit": 0.0, "site_moments_μB": {"Cr": [1.72, -1.72]}, "list_of_orders_from_another_structure_or_filling": [{"order": "the ground state's order (spins opposed in 2/3 of the Cr–Cr pairs at 5.62 Å and all at 6.89 Å)", "energy_meV_per_magnetic_atom": -2.7}, {"order": "spins opposed in 2/3 of the Cr–Cr pairs at 5.62 Å and none at 6.89 Å", "energy_meV_per_magnetic_atom": -2.3}, {"order": "parallel spins", "energy_meV_per_magnetic_atom": 0}, {"order": "spins opposed in none of the Cr–Cr pairs at 5.62 Å and all at 6.89 Å", "energy_meV_per_magnetic_atom": 0.4}]}, "ground_state": {"method": "r²SCAN+U", "program": "dft", "energy_above_hull_meV_per_atom": 42}, "notes_on_the_results": {"notes": ["By their coarse meshes of k-points, the list's energies can be several meV off.", "The runs in the list of orders had another structure, spin state or filling of the orbitals than the ground state, so their energies don't measure the coupling of its spins.", "The crystal's structure is within 0.1 Å of space group P-3m1.", "The crystal's relaxation began in space group P-3m1 with 15 atoms in the primitive cell, and didn't keep that symmetry.", "Spins are parallel out to 5.60 Å, and opposed in all of the Cr–Cr pairs at 5.63 Å and in all at 6.88 Å.", "This is the lowest state found from 12 collinear starts. The list's distances and energies, per Cr, are from rougher runs with fewer k-points, on the structure to which parallel spins first relaxed. With the two compared states relaxed and with the full k-points, this state lies 9.9 meV per Cr below parallel spins. The list leaves out further states, from +8.8 up. In the list, the state at 0 is a metal.", "Parallel spins gain 27 meV per Cr by a distortion that changes the crystal's symmetry, to which an opposed order led, and the comparison allows for that.", "The electrons with a U may settle in several states, and this is the lowest that a search found in this cell. The orbitals with a U have less symmetry than the starting structure, and the atoms were free to follow.", "In our tests on oxides of tetravalent or pentavalent Cr, so narrow a gap in r²SCAN with a U was typically a quarter of HSE06's. So it may be several times too narrow, though the only one that we could set against measurement was too wide."]}}